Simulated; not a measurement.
{"formula": "Fr3Cu3Sb2", "space_group": "R-3m", "property": "spin–orbit splittings at the band edges", "method": {"name": "r²SCAN with spin–orbit coupling", "program": "dft", "known_error": "In our tests on 11 semiconductors with no atom heavier than tellurium, r²SCAN's split-off energies were typically 5% under the measured ones (in Carrier and Wei, arXiv:cond-mat/0403409), while its gaps are usually too narrow, and its spin splittings have had only one test against measurement (Sakano et al., arXiv:1205.3005)."}, "notes": ["The bands, and so the gap, were made self-consistent with spin–orbit coupling, with no atom moved.", "The crystal has an inversion, which with time reversal keeps every level twofold, so no band's spins are split.", "Coordinates of k are in the reciprocal axes of the conventional cell.", "The remaining notes are on the crystal's structure and ground state.", "Nearly all the compounds of Fr from which the hull is built are copies of like elements' compounds, so a missing competing phase is likelier than usual.", "The gap in r²SCAN+rVV10 is typically 20 to 30% too narrow, by our tests."], "caution": "The crystal's structure or ground state is in some doubt; see the notes after the results.", "structure": {"cell": {"a": 6.64, "c": 22.201}, "sites": [["Fr", "3a", 0, 0, 0], ["Fr", "6c", 0, 0, 0.4133], ["Cu", "9d", 0.5, 0, 0.5], ["Sb", "6c", 0, 0, 0.2389]], "relaxed_in": "r²SCAN+rVV10", "starting_structure": "a guess, made by putting other elements into a known structure and scaling its cell"}, "values": {"r²SCAN_gap_without_the_coupling_eV": 1.44, "r²SCAN_gap_with_the_coupling_eV": 1.44, "valence_top_at": "near k = (0.15, 0.43, 1)", "conduction_bottom_at": "zone-boundary point k = (0, 0.5, 1)", "valence_spin_splitting_meV": 0, "valence_spin_splitting_coefficient_α_eV_Å": 0, "conduction_spin_splitting_meV": 0, "conduction_spin_splitting_coefficient_α_eV_Å": 0}, "ground_state": {"method": "r²SCAN+rVV10", "program": "dft", "energy_above_hull_meV_per_atom": 112, "magnetic_order": "none"}, "notes_on_the_results": {"notes": ["Without the coupling, neither edge is a threefold level that lies clear of the other bands, so no split-off energy is given.", "The remaining notes are on the crystal's structure and ground state.", "The crystal's relaxation moved far from the starting structure."]}, "run_times": {"this_property": ["r²SCAN single point, 2 runs (8 atoms): 24 s (36 k-points) and 56 s (196 k-points) on 4 vCPUs (Intel Xeon).", "r²SCAN single point with band energies, 2 runs (8 atoms, 36 k-points): 34 s (bands at 10 k-points) and 47 s (bands at 30 k-points) on 4 vCPUs (Intel Xeon).", "r²SCAN+SOC single point with band energies (8 atoms, 36 k-points, with a search for the band edges over many further k-points): 4.0 min on 16 vCPUs (Intel Xeon).", "Together these used 75 vCPU-minutes."]}}